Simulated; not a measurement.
{"material": "amorphous Ge₅₀Si₁₄Se₃₆", "nominal_atomic_percent": {"Ge": 50.0, "Se": 36.0, "Si": 14.0}, "how_its_cells_were_made": "A learned potential (a NEP) cooled 6 melts of about 100 atoms (starting temperature 1200 K) at 0.7 K/ps, under 0.3 GPa, and another, PET-MAD, annealed them. VASP, in r²SCAN+rVV10 without spin, then relaxed each glass's atoms and volume at 0 K. The melts were cooled under a load, which was chosen to bring six trial glasses near their measured densities. So fast a quench leaves more disorder than a real glass has, and the composition may really crystallise or unmix.", "cell": "Number 6 of 6. One cell's values scatter about the glass's.", "atoms_in_the_cell": {"Ge": 50, "Se": 36, "Si": 14}, "structure": {"method": "A learned potential's quench, last relaxed in r²SCAN+rVV10 by our DFT code.", "cubic_cell_side_angstrom": 13.533, "positions_angstrom": {"Ge": [[5.7, 9.34, 11.04], [7.93, 6.47, 1.39], [7.57, 4.11, 0.78], [0.74, 12.82, 12.52], [3.99, 1.28, 12.69], [13.08, 11.54, 2.93], [9.72, 10.32, 0.07], [1.41, 10.89, 10.95], [6.46, 10.52, 7.29], [10.22, 12.64, 0.53], [5.07, 6.37, 5.11], [10.88, 2.28, 12.41], [10.38, 6.59, 11.3], [1.36, 2.17, 9.36], [10.21, 4.97, 3.74], [9.98, 8.85, 3.94], [6.32, 8.13, 0.64], [7.14, 2.42, 4.16], [9.82, 3.04, 1.09], [7.38, 5.82, 5.56], [4.5, 8.89, 2.16], [8.58, 6.83, 3.72], [1.75, 1.39, 11.76], [3.43, 11.21, 2.38], [5.25, 12.88, 2.29], [11.49, 1.12, 4.32], [1.96, 1.05, 2.22], [11.4, 9.09, 6.07], [12.65, 3.85, 9.04], [10.16, 6.93, 0.37], [9.91, 2.37, 7.49], [11.85, 13.45, 12.42], [4.29, 1.57, 1.58], [10.89, 8.87, 1.67], [3.71, 0.95, 5.82], [6.58, 12.23, 0.31], [12.87, 7.53, 10.79], [7.35, 10.05, 13.01], [13.34, 9.11, 2.24], [5.41, 5.2, 9.19], [2.35, 0.24, 7.88], [7.23, 4.05, 11.93], [7.05, 6.3, 10.85], [5.84, 0.35, 4.48], [0.96, 12.24, 4.88], [10.92, 12.76, 2.84], [5.95, 3.22, 7.75], [9.56, 2.5, 3.52], [1.35, 12.35, 1.42], [7.88, 3.5, 6.28]], "Se": [[4.78, 5.38, 2.72], [9.88, 8.78, 10.26], [10.87, 13.21, 6.26], [13.47, 2.18, 1.57], [3.7, 4.03, 10.41], [11.3, 5.03, 1.53], [3.72, 10.66, 12.36], [3.05, 11.13, 4.76], [5.11, 7.02, 12.39], [3.58, 11.96, 8.88], [0.19, 8.51, 4.82], [12.52, 4.07, 12.12], [8.39, 0.99, 9.79], [3.45, 8.66, 8.05], [5.33, 8.68, 4.38], [1.07, 4.73, 3.63], [12.5, 1.42, 9.33], [1.62, 6.66, 10.74], [11.18, 12.16, 10.47], [7.03, 13.01, 6.43], [9.9, 4.28, 9.18], [0.53, 12.31, 7.19], [13.25, 8.84, 8.73], [2.45, 4.59, 0.03], [1.45, 5.72, 7.17], [10.69, 6.83, 6.96], [8.23, 0.41, 0.09], [8.99, 10.19, 7.13], [13.14, 9.47, 12.39], [2.42, 7.76, 1.73], [3.98, 3.28, 6.35], [7.11, 11.37, 9.56], [1.55, 1.16, 4.61], [6.89, 7.42, 7.35], [12.15, 3.35, 6.48], [8.99, 11.25, 3.6]], "Si": [[5.87, 3.3, 2.32], [9.05, 11.99, 5.8], [9.09, 2.92, 10.87], [4.62, 6.76, 7.52], [2.53, 5.54, 2.1], [5.34, 2.71, 11.32], [1.54, 7.51, 8.63], [0.33, 6.28, 5.21], [6.16, 1.51, 9.48], [5.42, 12.84, 9.91], [0.76, 3.05, 13.17], [10.99, 10.21, 11.62], [11.73, 5.4, 5.55], [4.9, 12.69, 12.19]]}}, "density": {"method": "The volume that VASP's r²SCAN+rVV10 gave after the learned potential's quench.", "known_error": "It was about 4% under the measured density in 32 chalcogenide glasses and films.", "g_per_cm3": 4.6}, "thermal_conductivity": {"method": "Calculated by the harmonic theory of Allen and Feldman, in r²SCAN+rVV10 without spin, by our plane-wave PAW DFT code. That relaxed the cell's atoms again at its volume, to 0.003 eV/Å, and found its force constants by perturbation theory, at 300 eV and Γ. They were interpolated to 4×4×4 wavevectors, with the long-ranged forces of the Born charges. A mode's diffusivity sums its couplings to the others by the heat flux, and we gave that sum's delta function a Gaussian's standard deviation of 0.5 meV, which is four spacings of the lower half of the modes. The modes have Bose–Einstein statistics, and the structure is frozen at every temperature. Anharmonicity, the long free paths of sound waves, any electrons' heat and a film's interfaces are left out.", "known_error": "It usually reads low, and it failed its check on changes. For about 35 chalcogenide glasses and films at room temperature, it gave a median of about 0.75 of the measured value, and 0.6 to 1.15 for eight in ten. Most bulk selenides read about 0.7, as did Ge₂Sb₂Te₅, the best-measured film, while one laboratory's films and two Te-rich glasses mostly read high. It followed the changes among bulk Ge–Ga–Se glasses, but among like tellurides it did worse than assuming none. Other temperatures are unchecked, and many such glasses soften or crystallise below 600 K.", "at_300_k_w_per_m_k": 0.255, "along_x_y_and_z_at_300_k_w_per_m_k": [0.254, 0.254, 0.258], "by_temperature_w_per_m_k": {"100 K": 0.219, "150 K": 0.24, "200 K": 0.248, "250 K": 0.253, "300 K": 0.255, "400 K": 0.258, "500 K": 0.259, "600 K": 0.26}}, "dielectric_response": {"method": "Perturbation theory in r²SCAN+rVV10 by our DFT code, on one shifted k-point, with the ions' part from the harmonic modes at Γ. One soft mode can dominate that part in a cell.", "known_error": "These weren't checked against measurements, and defect levels in a quenched cell's gap can inflate them. In 99 chalcogenide cells the electronic constant was a median 6% above that of a method in VASP, and the static one 9%. In this cell, the program warned that the k-points may be too few for this response.", "electronic_dielectric_constant": 13.4, "static_dielectric_constant": 19.2, "mean_born_charges_e": {"Ge": 0.93, "Se": -1.95, "Si": 1.7}}, "run_times": ["r²SCAN+rVV10 relaxation, perturbation theory with a field and Allen–Feldman sums in our DFT code (100 atoms): 742 s on 16 vCPUs (AMD EPYC)."]}